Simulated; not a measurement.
{"formula": "Y2Sc", "space_group": "I4/mmm", "property": "magnetic ground state among collinear orders", "method": {"name": "r²SCAN", "program": "dft", "known_error": "On metals with no moment on V to Ni or in an f shell in our tests, it told rightly whether a magnet has a net moment or is an antiferromagnet in 4 of 7, gave moments to 7 of 18 that have no magnetic order, and made weak magnets' moments several times too large. Its competing phases and elements may have used any of our builds. Put on one zero, their energies agreed within 0.13 meV per atom in nine of ten, but about one magnetic run in fifty ended in another state."}, "notes": ["The moments are spins alone, and a site's is that within a sphere whose radius is about 0.4 of its atom's shortest bond.", "The polarisation is averaged over about 0.1 eV.", "r²SCAN can give a metal moments that are too large, or that the real one lacks, and can choose the wrong order."], "caution": "Some of these results are doubtful; see the notes after them.", "values": {"magnetic_order": "ferromagnetic", "kind_of_order_is_decided_in_this_method": true, "net_moment_μB_per_formula_unit": 0.67, "magnetisation_T": 0.085, "site_moments_μB": {"Y": -0.12, "Sc": 0.75}, "spin_polarisation_at_fermi_level_percent": 36, "list_of_orders": [{"order": "parallel spins", "energy_meV_per_magnetic_atom": 0}, {"order": "spins opposed in all of the Y–Y pairs at 3.53 Å", "energy_meV_per_magnetic_atom": 56}, {"order": "spins opposed in all of the Y–Y pairs at 3.53 Å and all at 7.44 Å (0.2 μB on Y and 0.6 μB on Sc)", "energy_meV_per_magnetic_atom": 108}, {"order": "no moments", "energy_meV_per_magnetic_atom": 147}]}, "structure": {"cell": {"a": 3.634, "c": 13.971}, "sites": [["Y", "4e", 0, 0, 0.3365], ["Sc", "2a", 0, 0, 0]], "relaxed_in": "r²SCAN", "starting_structure": "a calculated one from the Alexandria database"}, "ground_state": {"method": "r²SCAN", "program": "dft", "energy_above_hull_meV_per_atom": 74}, "notes_on_the_results": {"notes": ["By their coarse meshes of k-points, the list's energies can be several meV off.", "Another structure of this formula, one from Alexandria in space group C2/m, lies 41 meV per atom below the crystal.", "This is the lowest state found from six collinear starts. The list's distances and energies, per Sc, are from rougher runs with fewer k-points, on the structure relaxed from parallel spins. With the two compared states relaxed and with the full k-points, the best other state (spins opposed in all of the pairs at 3.53 Å and all at 7.44 Å) lies 33 meV per Sc higher.", "The best other state, which lay at +108 meV per Sc in the rougher runs, has relaxed into a structure that differs from the ground state's by a strain of up to 5.9% and shifts of up to 0.09 Å. A start with parallel spins that is relaxed from there reaches no clearly lower form."]}}